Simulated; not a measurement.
{"film": "amorphous sp²-bonded BN", "guest": "In", "charge": "+1", "method": "Plane-wave PAW DFT in our DFT code, at Γ, in fixed periodic cells with one added atom of the guest. Many starts were proposed by a learned potential, and r²SCAN found every structure here, with a cutoff of 330 eV, coarse grids and a held total spin. Energies are single points at those structures, with a free spin and the program's search for lower electronic states, in r²SCAN, r²SCAN+rVV10 and PBEsol at 570 eV, and in HSE06 and DD-PBE0 at 510 eV. (The cutoffs are smooth, and the program's warnings quote their upper ends, 10% higher.) Another method may prefer another site, spin or path than r²SCAN's. DD-PBE0 is PBE0 with 1/ε∞ of exact exchange, here 0.27. A full shell with a wide gap was tested for a magnetic state only in r²SCAN. There is no spin–orbit coupling, and no thermal or zero-point term. A cell's highest filled and lowest empty Kohn–Sham levels are given where they lie at the guest, shifted for its images, which can put them outside the gap.", "cells": "The film is modelled by 5 periodic cells, with no surface, which were chosen from 12 for a low energy and a wide gap. Each was built from chosen groups, with no dangling bond, by Wooten, Winer and Weaire's bond switching on our own rough springs, at a chosen 2.1 g/cm³, so its chemistry is assumed, and a deposited film has more defects. The learned potential PET-MAD-S 1.6 then relaxed each, with or without a brief anneal, and kept whichever of 20 or more local disturbances lowered it, and r²SCAN+rVV10 relaxed it to zero stress. This record uses 3 of them.", "check_against_measurements": "This film and charge haven't been checked. In the method's main check, which it missed, singly charged ions' barriers in SiO₂ and As₂Se₃ were about a quarter too low. Six looser comparisons were from 56% too low to 31% too high, and four disputed or doubtful measurements were missed by factors of 2 to 9.", "known_errors": "Cells' barriers scatter by a median 21% of their mean. A missed chain leaves a barrier too high, and a missed site too low. Searched twice as hard from another seed, 11 barriers under 2.8 eV moved by a mean of 7% (37% at worst). Higher ones are usually too high: 11 moved by a mean of 12% (39% at worst), mostly downwards. The RPA, at r²SCAN's structures, differed from 113 full shells' barriers by a mean of 4%, and VASP's r²SCAN from 14 barriers by 1%. In cells four times as large, 9 barriers at charge +1 moved by a mean of 1.4%, and 3 other saddles weren't found again. Real films have rarer and deeper traps, and other defects, than a few small cells do.", "film_alone": {"atoms_in_a_cell": {"B": 66, "N": 66}, "density_g_per_cm3": 2.14, "r²SCAN_permittivity_at_Γ_as_a_median_of_three_cells": {"static": 5.74, "optical": 3.69}, "gap_at_Γ_eV": {"r²SCAN": 2.53, "r²SCAN+rVV10": 2.5, "PBEsol": 1.99, "HSE06": 3.39, "DD-PBE0": 4.33}, "flaws_summed_over_these_cells": {"B with 4 bonds": 2}}, "definitions": "A cell's barrier is the highest top on the lowest chain of hops found that takes the guest from its lowest site to a site at least 10 Å away, and counts from the lowest site. The search, in r²SCAN, pulled the guest from the low sites in many directions, ran elastic bands between some of them, converged the saddles that mattered, and relaxed to both sides of each. The other methods were run only at the first site and r²SCAN's one or two highest tops, so they can miss their own highest. It's that atom's own barrier, with no field and no other defect. The charge is the whole cell's, and the barrier has no correction for its images. The film's strain energy is that of its atoms as they stand, with the guest taken away, over the untouched film. Its lasting change compares the last site with the first, each emptied and relaxed. Two of the film's atoms count as bonded up to 0.33 Å over their covalent radii's sum, unless both are Si, Ge, B or P and they share two or more N, O or C neighbours. A bond is listed as broken or made only if their distance also changes by over 0.5 Å, and a metal's contacts with metals, Si or Ge aren't listed.", "this_charge's_mean_energy_over_the_stablest_at_mid-gap_eV": {"r²SCAN": 0.0, "HSE06": 0.0}, "methods_spread_percent_of_r²SCAN's": 14, "methods_agree_on_the_cells'_order": true, "rates": {"about": "log₁₀ of the rate a second of such a move, from each method's mean barrier, with an assumed prefactor of 10¹³ a second, no field, and the film and the charge unchanged. An error of 0.2 eV is 1.5 powers of ten at 400 °C.", "100 °C": {"r²SCAN": -37.6, "r²SCAN+rVV10": -37.9, "PBEsol": -30.9, "HSE06": -36.6, "DD-PBE0": -36.8, "r²SCAN's_slowest_and_fastest_cells": [-43.4, -27.1]}, "400 °C": {"r²SCAN": -15.1, "r²SCAN+rVV10": -15.2, "PBEsol": -11.3, "HSE06": -14.5, "DD-PBE0": -14.6, "r²SCAN's_slowest_and_fastest_cells": [-18.3, -9.2]}}, "by_cell": {"cell 1": {"search": "4 paths that a learned potential proposed, 326 pulls (46 of them drawing together atoms of the film that had lost a bond) and 6 bands met 111 sites and 22 converged saddles, in 19,163 force calls, of which the last 7,249 gained little or nothing.", "r²SCAN": {"lowest_site": {"film's_bonds_changed": {"broken": {"B–N": 3}, "made": {"B–N": 4}}, "neighbours_Å": "N 2.60", "guest's_Bader_charge_e": 0.78, "cell's_moment_μB": 0, "film's_strain_energy_eV": -0.41, "atoms_within_3.6_Å_of_the_guest_xyz": "N 0.17 -1.62 -2.02; N 2.33 -1.07 -1.10; N 2.09 1.49 -1.14; B 1.36 -2.13 -1.41; B 2.35 0.21 -1.90; N -3.02 0.21 0.72; N -0.06 2.99 -1.37; B -2.76 -0.86 1.71; B -3.32 -0.16 -0.64; B 3.27 -0.89 -0.03; B 1.30 2.52 -1.88; N -2.93 -1.43 -1.17; B 3.12 1.54 -0.12; B -2.95 1.60 1.06; B -2.53 -2.48 -0.23"}, "highest_top": {"distance_from_the_lowest_site_Å": 10.3, "film's_bonds_changed_since_then": "none", "neighbours_Å": "N 2.43, B 2.43, N 2.46, N 2.55", "guest's_Bader_charge_e": 0.82, "cell's_moment_μB": 0, "highest_filled_level": {"over_the_film's_valence_edge_eV": 0.02, "share_on_the_guest": 0.37}, "film's_strain_energy_eV": 1.45, "atoms_within_3.6_Å_of_the_guest_xyz": "N -2.05 -1.20 0.51; B 2.07 -0.71 -1.05; N -1.98 1.27 0.74; N 0.21 1.62 1.96; B -2.61 0.09 0.20; N 1.75 0.43 -1.93; N 2.61 -0.44 0.21; B -1.20 1.46 1.99; B -1.73 -2.03 -0.70; N 1.98 1.98 -0.02; B 1.73 1.83 -1.45; N 1.82 -2.08 -1.30; B 2.90 0.93 0.41; B -1.77 -1.83 1.80; B 1.27 2.65 1.11; B 2.85 -1.40 1.24; N -0.93 -3.26 -0.54; B 1.33 -0.01 -3.23; N -1.45 -1.12 3.00; B -2.48 2.57 0.42"}, "hops": [{"top_eV": 3.25, "neighbours_at_the_top_Å": "N 2.55, B 2.58, N 2.58, N 2.59, B 2.60, B 2.61, N 2.69, B 2.70, B 2.71, N 2.72", "next_site_eV": 2.31, "neighbours_there_Å": "N 2.40, B 2.58", "guest_moves_Å": 7.5, "film's_largest_move_Å": 0.5}, {"top_eV": 4.18, "neighbours_at_the_top_Å": "N 2.43, B 2.43, N 2.46, N 2.55", "next_site_eV": 0.89, "neighbours_there_Å": "none (the nearest is N at 2.85)", "guest_moves_Å": 6.6, "film's_largest_move_Å": 0.5}], "film's_bonds_changed_at_the_end": "none", "lasting_change_in_the_film_eV": 0.0}}, "cell 2": {"search": "20 paths that a learned potential proposed, 481 pulls (4 of them drawing together atoms of the film that had lost a bond) and 19 bands met 75 sites and 59 converged saddles, in 26,142 force calls, of which the last 7,247 gained little or nothing. It had gone on from a lower site that was found after it first ended.", "r²SCAN": {"lowest_site": {"film's_bonds_changed": {"broken": {"B–N": 2}, "made": {"B–N": 2}}, "neighbours_Å": "N 2.26, B 2.83", "guest's_Bader_charge_e": 0.76, "cell's_moment_μB": 0, "highest_filled_level": {"over_the_film's_valence_edge_eV": -0.16, "share_on_the_guest": 0.43}, "film's_strain_energy_eV": -2.25, "atoms_within_3.6_Å_of_the_guest_xyz": "N -0.64 -2.03 0.76; B -1.58 1.50 1.81; N 1.56 -2.41 -0.10; N -0.66 0.83 2.67; N 0.71 -0.53 -2.76; B 0.52 -2.78 0.86; B -0.17 -1.71 -2.69; B 0.04 0.72 -3.12; N -1.37 0.82 -2.84; N -2.79 0.67 1.55; B 2.16 -0.50 -2.46; B 1.63 -2.51 -1.50; B -2.68 -0.74 1.96; B 1.86 2.24 1.78; B -1.80 -2.71 1.13; B -2.19 -0.34 -2.64; N 3.15 -0.82 1.17; N -1.36 2.86 1.45; B 2.77 -2.04 0.59; B 3.42 0.49 0.57; B 0.57 0.83 3.39"}, "highest_top": {"distance_from_the_lowest_site_Å": 7.6, "film's_bonds_changed_since_then": {"made": {"B–N": 1}}, "neighbours_Å": "N 2.48, N 2.59, B 2.65, N 2.69, B 2.79, B 2.80", "guest's_Bader_charge_e": 0.78, "cell's_moment_μB": 0, "film's_strain_energy_eV": -2.04, "atoms_within_3.6_Å_of_the_guest_xyz": "N 1.79 -0.34 1.68; N 1.48 -0.16 -2.12; B 1.77 -1.39 -1.41; N -2.61 0.41 0.47; N -2.10 -0.25 -1.81; B -2.16 -0.04 1.77; B -1.53 1.08 -2.08; N 0.55 1.88 2.01; B 1.86 1.12 1.86; B -2.76 -0.53 -0.58; B 0.92 -1.02 2.58; N -1.90 -1.43 1.85; B -2.46 1.77 0.10; B -0.33 1.04 2.85; B 2.63 -1.35 1.01; N 2.86 -1.28 -0.43; B 0.52 0.05 -3.16; N -2.10 2.12 -1.25; N -0.41 1.18 -3.03; B 2.35 1.01 -2.09; N -1.76 0.95 2.75; N 0.34 -2.32 2.50; N 1.26 -2.70 -1.87"}, "hops": [{"top_eV": 2.03, "neighbours_at_the_top_Å": "N 2.58, N 2.58, B 2.62", "next_site_eV": 1.86, "neighbours_there_Å": "N 2.46, N 2.69, B 2.75, B 2.79, B 2.79", "guest_moves_Å": 3.9, "film's_largest_move_Å": 1.1, "lesser_sites_passed": 1}, {"top_eV": 2.97, "neighbours_at_the_top_Å": "N 2.48, N 2.59, B 2.65, N 2.69, B 2.79, B 2.80", "next_site_eV": 1.87, "neighbours_there_Å": "N 2.44, B 2.64, N 2.68, N 2.70, N 2.73, B 2.77, B 2.77", "guest_moves_Å": 6.2, "film's_largest_move_Å": 0.5}, {"top_eV": 2.36, "neighbours_at_the_top_Å": "N 2.44, B 2.63, N 2.69, N 2.70, B 2.76, B 2.79", "next_site_eV": 1.85, "neighbours_there_Å": "B 2.28, N 2.29, N 2.46, B 2.50, N 2.60", "guest_moves_Å": 1.0, "film's_largest_move_Å": 0.9, "lesser_sites_passed": 1}], "film's_bonds_changed_at_the_end": {"made": {"B–N": 1}}, "lasting_change_in_the_film_eV": 0.0}}, "cell 3": {"search": "8 paths that a learned potential proposed, 232 pulls (10 of them drawing together atoms of the film that had lost a bond) and 7 bands met 53 sites and 23 converged saddles, in 13,854 force calls, of which the last 7,114 gained little or nothing.", "r²SCAN": {"lowest_site": {"film's_bonds_changed": {"broken": {"B–N": 3}, "made": {"B–N": 5}}, "neighbours_Å": "N 2.38, N 2.50", "guest's_Bader_charge_e": 0.77, "cell's_moment_μB": 0, "film's_strain_energy_eV": -1.96, "atoms_within_3.6_Å_of_the_guest_xyz": "N 0.30 2.21 0.84; N 1.55 1.56 -1.19; B 0.97 2.61 -0.27; B -0.55 2.50 1.87; B 2.93 1.55 -0.78; B 1.25 1.76 -2.65; B -2.75 1.14 1.74; N -1.32 -3.11 -0.87; B -0.23 -3.52 -0.01; N -2.05 2.42 1.62; N -2.93 -1.80 0.95; N -2.41 0.13 2.65"}, "highest_top": {"distance_from_the_lowest_site_Å": 5.3, "film's_bonds_changed_since_then": "none", "neighbours_Å": "N 2.37, N 2.40, N 2.70, B 2.70", "guest's_Bader_charge_e": 0.77, "cell's_moment_μB": 0, "film's_strain_energy_eV": -0.53, "atoms_within_3.6_Å_of_the_guest_xyz": "N 1.53 0.15 -1.80; N 0.16 -2.17 -1.03; B 1.38 -1.39 -1.84; N -2.04 0.51 1.69; B -1.37 1.76 1.53; N -0.04 1.99 1.88; B 2.60 -0.11 -0.90; B -2.86 -0.04 0.63; B 0.93 1.24 -2.51; B -0.01 -2.94 0.21; N 3.08 0.62 0.21; B -1.63 -0.27 2.83; N 2.71 -1.55 -1.12; B 0.31 1.29 3.07; B 0.83 3.01 1.32; B -0.37 -2.51 -2.28; N -0.19 0.81 -3.35; N -3.32 0.96 -0.31; N -3.10 -1.47 0.74; N -0.50 0.21 3.54; N -1.29 -3.26 0.75"}, "hops": [{"top_eV": 4.11, "neighbours_at_the_top_Å": "N 2.37, N 2.40, N 2.70, B 2.70", "next_site_eV": 1.12, "neighbours_there_Å": "B 2.84", "guest_moves_Å": 12.1, "film's_largest_move_Å": 0.3, "lesser_sites_passed": 1}], "film's_bonds_changed_at_the_end": "none", "lasting_change_in_the_film_eV": 0.0}}}, "run_times": ["further relaxations at one charge, in r²SCAN at the searches' cutoff, in our DFT code, 3 runs (133 atoms): 457 to 1,478 s each on 8 vCPUs (AMD EPYC, Intel Xeon).", "a stretch of the search for hops, in r²SCAN at the searches' cutoff, in our DFT code, 10 runs (133 atoms): 1,269 to 7,885 s each on 16 vCPUs (AMD EPYC, Intel Xeon, Intel Xeon 6975P-C).", "searches for saddles and their ends with a learned potential, and not DFT, 8 runs (133 atoms): 180 to 409 s each on one shared H100.", "saddles from proposed paths, in r²SCAN at the searches' cutoff, in our DFT code, 3 runs (133 atoms): 3,260 to 10,121 s each on 8 vCPUs (AMD EPYC 9755, Intel Xeon).", "single points in r²SCAN, with the search for lower states, in our DFT code, 10 runs (132 to 133 atoms): 60 to 419 s each on 8 vCPUs (AMD EPYC, AMD EPYC 9755, Intel Xeon).", "single points in r²SCAN, then r²SCAN+rVV10, then PBEsol, with the search for lower states, in our DFT code, 6 runs (133 atoms): 59 to 172 s each on 8 vCPUs (AMD EPYC 9755, Intel Xeon).", "single points in HSE06, then DD-PBE0, with the search for lower states, in our DFT code, 6 runs (133 atoms): 13 to 15 s each on one H100.", "relaxations of the film with the guest taken out, in r²SCAN at the searches' cutoff, in our DFT code, 4 runs (132 atoms): 324 to 517 s each on 4 vCPUs (AMD EPYC 9755, Intel Xeon).", "a stretch of the search for hops, in r²SCAN at the searches' cutoff, in our DFT code, 2 runs (133 atoms): 248 to 679 s each on one H100.", "saddles from proposed paths, in r²SCAN at the searches' cutoff, in our DFT code (133 atoms): 255 s on one H100."]}